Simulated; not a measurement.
{"formula": "Pr8CoGa3", "space_group": "P6_3mc", "property": "magnetic moments under pressure", "method": {"name": "r²SCAN, from cells of slightly less and more volume with the shape and atoms relaxed, at 0 K", "program": "our DFT code", "known_error": "In our tests of r²SCAN on three strongly magnetic metals, the net moment's fall with pressure was within 12% of the measured one in two of them, but three times too small in YFe₂, and in 29 crystals whose d ln m/d ln V was 1 or more, another meta-GGA found no magnetic order in half, and typically differed by a factor of two in the rest; none of those tests used our PAW files with 4f in the core."}, "notes": ["The remaining notes are on the crystal's structure and ground state.", "Pr is calculated as trivalent, with its 4f electrons held in the core, so their moment and levels are left out. Its PAW file is pslibrary's, regenerated with an added f projector that was set by agreement with VASP.", "r²SCAN can give a metal moments that are too large, or that the real one lacks, and can choose the wrong order."], "caution": "The crystal's structure or ground state is in some doubt; see the notes after the results.", "values": {"log_moment_slope_with_log_volume": 3.09, "hydrostatic_bulk_modulus_GPa": 41.5}, "structure": {"cell": {"a": 10.52, "c": 7.131}, "sites": [["Pr", "2a", 0, 0, 0], ["Pr", "2b", "1/3", "2/3", 0.1066], ["Pr", "6c", 0.1704, 0.8296, 0.7838], ["Pr", "6c", 0.4629, 0.5371, 0.4864], ["Co", "2b", "1/3", "2/3", 0.7186], ["Ga", "6c", 0.1645, 0.8355, 0.2385]], "relaxed_in": "r²SCAN", "starting_structure": "a calculated one from the Materials Project"}, "ground_state": {"method": "r²SCAN", "program": "our DFT code", "energy_above_hull_meV_per_atom": 0, "magnetic_order_without_4f_moments": "ferrimagnetic", "kind_of_order_is_decided_in_this_method": false}, "notes_on_the_results": {"notes": ["With 2% less and more volume (steps of 0.02 in ln V), and the shape and atoms relaxed, in the same magnetic order, the pressure changes by +0.86 and −0.80 GPa, which is a bulk modulus of 41.5 GPa. Each 1% of volume changes a by 0.13% and c by 0.73%.", "The integral of the spin density's size, which is 0.20 μB per atom, changes by −6.11% when squeezed and by +6.26% when stretched, so d ln m/d ln V is 3.09. The net moment changes by +0.031 and −0.026 μB per formula unit.", "The remaining notes are on the crystal's structure and ground state.", "The magnetic order is undecided, since the lowest states are too close to rank with confidence."]}, "run_times": {"this_property": ["Our DFT code, r²SCAN relaxation in a fixed cell, 7 runs (24 atoms, 175 k-points, spin-polarised): from 1.9 min (3 steps) to 5.7 min (5 steps) on 16 vCPUs, summing to 21 min."]}}